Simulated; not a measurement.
{"formula": "NaNpW2O8", "space_group": "I-4", "property": "magnetic ground state among collinear orders", "method": {"name": "r²SCAN", "program": "dft", "known_error": "On compounds of Ce, Yb and the actinides in our tests, it told rightly whether a magnet has a net moment or is an antiferromagnet in 29 of 41, and gave moments to 30 of 43 that have no magnetic order."}, "notes": ["The moments are spins alone, and a site's is that within a sphere whose radius is about 0.4 of its atom's shortest bond.", "The values with spin–orbit coupling rest on a further run, with no atom moved and the spins started along c. All the others leave it out. A small change in an actinide's spin doesn't show that the coupling matters little.", "A partly filled 5f shell has several states in r²SCAN, and a calculation can end in one that is up to 0.1 eV per atom above the lowest, with another gap and another ranking of the magnetic orders.", "The moments on neptunium are the spins alone, without the orbital moment, which opposes the spin and is usually as large or larger. The real moments on neptunium, and their order, may be quite different, or they may vanish.", "The fillings of the 5f orbitals in these states weren't compared, so some of the difference between them may not be a coupling of the spins.", "r²SCAN puts the filled 5f levels of neptunium too high and the empty ones too low, so the real gap may be much wider than r²SCAN's, as it was by 1.5 to 2 eV in our tests of three dioxides.", "With spin–orbit coupling a gap in r²SCAN is usually too narrow, so it needn't be nearer the real one than the gap without."], "caution": "Some of these results are doubtful; see the notes after them.", "structure": {"cell": {"a": 5.31, "c": 11.45}, "sites": [["Na", "2a", 0, 0, 0], ["Np", "2c", 0, 0.5, 0.25], ["W", "2b", 0, 0, 0.5], ["W", "2d", 0, 0.5, 0.75], ["O", "8g", 0.1467, 0.237, 0.4121], ["O", "8g", 0.1562, 0.7386, 0.8335]], "relaxed_in": "r²SCAN", "starting_structure": "a calculated one from the Open Quantum Materials Database"}, "values": {"magnetic_order": "antiferromagnetic", "kind_of_order_is_decided_in_this_method": true, "net_moment_μB_per_formula_unit": 0.0, "site_moments_μB": {"Np": [3.45, -3.45]}, "with_spin_orbit": {"sizes_of_spin_moments_μB": {"Np": 3.31}}, "without_it_on_the_same_k_points": {"sizes_of_spin_moments_μB": {"Np": 3.45}}, "list_of_orders": [{"order": "the ground state's order (spins opposed in all of the Np–Np pairs at 5.30 Å and half at 6.84 Å)", "energy_meV_per_magnetic_atom": -122}, {"order": "spins opposed in half of the Np–Np pairs at 5.30 Å and half at 6.84 Å", "energy_meV_per_magnetic_atom": -121}, {"order": "spins opposed in none of the Np–Np pairs at 5.30 Å and all at 6.84 Å", "energy_meV_per_magnetic_atom": -0.3}, {"order": "parallel spins", "energy_meV_per_magnetic_atom": 0}]}, "ground_state": {"method": "r²SCAN", "program": "dft", "energy_above_hull_meV_per_atom": 11}, "notes_on_the_results": {"notes": ["By their coarse meshes of k-points, the list's energies can be several meV off.", "Spins are opposed in all of the Np–Np pairs at 5.31 Å and in half at 6.85 Å. The spins form alternating (110) layers, 3.8 Å apart.", "This is the lowest state found from four collinear starts. The list's distances and energies, per Np, are from rougher runs with fewer k-points, on the structure relaxed from parallel spins. With the two compared states relaxed and with the full k-points, this state lies 126 meV per Np below parallel spins.", "In its magnetic order, a distortion strains the crystal by up to 0.4% and shifts atoms by up to 0.02 Å, which is averaged out in the structure that is given."]}}